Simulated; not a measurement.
{"material": "Hg₀.₅Mg₀.₅Se₀.₀₆₂₅Te₀.₉₃₇₅/InSb on InSb(110)", "family": "junctions between semiconductors of different families", "design": {"substrate": "InSb", "face": "110", "first": "Hg0.5Mg0.5Se0.0625Te0.9375", "second": "InSb"}, "method": "VASP, version 6.6.1. Each layer is strained to the substrate's lattice and relaxed in r²SCAN+rVV10, an alloy as one quasirandom cell of 32 atoms. Its band edges are HSE06's, plus the shift that spin–orbit coupling gives the valence edge at Γ in r²SCAN. An alloy's conduction edge is the centre of its lowest valley, by our own unfolding of the cell's states. A cubic alloy's valence edge comes from the centre of its cell's three top levels, which our own code splits again by the standard three-band formula, with the parent crystals' calculated splitting under that strain and the cell's own strength of spin–orbit coupling. A superlattice of the two, of 24 to 128 atoms and relaxed in r²SCAN, lines them up by the electrostatic potential at its inner atoms. Our own optimiser moves the atoms, and a step whose electrons don't converge is discarded and repeated with another algorithm.", "check_against_measurements": {"summary": "Against 14 measured junctions between families, the barrier for holes missed by 0.38 eV on average and by up to 0.75. Ten have germanium or its tin alloy as one side, six of them from one laboratory, and all ten steps came out too large in size. Only two join a III–V to a II–VI, and both came out about 0.2 eV too small. The other two, with silicon and copper chloride, came out 0.6 eV too small, and silicon-rich layers were left out of these rules after that was seen. Ten were measured on (001), where the offset depends on the interface's make-up, and all were calculated on (110). Barriers for electrons missed by 0.34 on average, their changes were no better than predicting none, and the gaps weren't scored.", "properties": {"barrier for holes": {"bar": "missed, with values 0.38 eV off on average against a bar of 0.34, though its error in a change is 0.17 where predicting no change has 0.49", "least_change_taken_as_resolved": "0.65 eV"}}, "failed": {"barrier for electrons": "an error in a change of 0.34 eV, against a bar of 0.17 and 0.33 for predicting no change"}}, "no_result": "The superlattice's relaxation did not settle.", "run_times": ["r²SCAN+rVV10 relaxation of a strained layer in VASP, 2 runs (4 to 32 atoms): 134 to 7,247 s each on 16 vCPUs (AMD EPYC).", "r²SCAN and HSE06 levels of a strained layer in VASP, 2 runs (4 to 32 atoms): 279 to 2,293 s each on 16 vCPUs (AMD EPYC).", "r²SCAN levels of a strained layer, without and with spin–orbit coupling, in VASP, 2 runs (4 to 32 atoms): 91 to 1,206 s each on 16 vCPUs (AMD EPYC).", "r²SCAN relaxation of the superlattice in VASP (128 atoms): 6,459 s on 60 vCPUs (AMD EPYC)."]}